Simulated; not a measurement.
{"formula": "RbClO3", "space_group": "R3m", "property": "the electronic and static permittivities, Born charges and optical vibrations at Γ", "method": {"name": "the dielectric response, starting from the crystal as relaxed in PBE+D3", "program": "our DFT code", "run_in": "PBE+D3", "as_run": ["Our DFT code calculated the response to a field and the vibrations at Γ by perturbation theory in PBE+D3, for the relaxed crystal."], "by_quantity": ["birefringence: PBE+D3, of the electrons alone, at long wavelengths; in size", "refractive index: PBE+D3, of the electrons alone, at long wavelengths"], "in_general": "Perturbation theory gives the electronic permittivity and, except in most magnets, the Born charges. Where it can't take the ground state's functional, another stands in. Harmonic vibrations give the ions' part. Against measurements, r²SCAN's electronic permittivity was typically 5% off (HSE06's 2%), at worst 31% high or 66% low, and the top frequency 3%. Across 120 crystals, r²SCAN's static permittivity was typically 4% off below 20, and 21% above. Our DFT code gives the electrons' response and force constants. A repeat uses VASP. Our own scripts take slopes where runs give only forces or Berry phases, impose symmetry and sum rules, find the modes, and apply Gonze and Lee's formulas."}, "notes": ["Our DFT code calculated the response to a field and the vibrations at Γ by perturbation theory in PBE+D3, for the relaxed crystal."], "values": {"electronic_permittivity": 2.44, "static_permittivity": 5.7, "refractive_index": 1.56, "birefringence": 0.124, "lowest_optical_vibration_at_Γ_in_cm⁻¹": 75, "highest_vibration_at_Γ_without_the_longitudinal_shift_in_cm⁻¹": 901, "highest_vibration_at_Γ_with_the_longitudinal_shift_in_cm⁻¹": 976}, "structure": {"cell": {"a": 6.087, "c": 8.414}, "sites": [["Rb", "3a", 0, 0, 0], ["Cl", "3a", 0, 0, 0.473], ["O", "9b", 0.1328, 0.8672, 0.405]], "relaxed_in": "PBE+D3", "starting_structure": "a measured one from the Crystallography Open Database"}, "notes_on_the_results": {"notes": ["Electronic permittivity ε∞, with the ions held: 2.56 in the plane of a and b and 2.18 along c, with a mean of 2.44. Well below the gap and above the vibrations, the mean gives a refractive index of 1.560, and the birefringence is 0.124, with the lower index for a field along c.", "Born charges in e, as means over directions: Rb +1.26, Cl +2.21 (principal values +0.91, +2.87 and +2.87), O −1.16 (principal values −2.09, −0.79 and −0.60). For a shift and a field along c they are +1.16, +0.91 and −0.69.", "Static permittivity, with the ions free and the cell held: 5.77 in the plane of a and b and 5.44 along c, with a mean of 5.66. Of the 3.22 that the ions add to the mean, 1.68 comes from the vibration at 98 cm⁻¹ (kinetic energy 49% Rb, 29% O and 21% Cl), 1.05 from that at 75 cm⁻¹ (49% Rb, 29% O and 21% Cl) and 0.29 from that at 901 cm⁻¹ (61% O and 39% Cl). The polar vibrations' mean frequency, weighted by what each adds and taken over inverse squares, is 93 cm⁻¹.", "Optical vibrations at Γ, without the longitudinal shift, in cm⁻¹: 75*, 98* (×2), 114, 138* (×2), 453* (×2), 577*, 897*, 901* (×2). Those marked * are infrared-active. The lowest one's kinetic energy is 49% Rb, 29% O and 21% Cl, and the highest one's 61% O and 39% Cl. With the field that a long polar wave brings, the highest frequency in any direction is 976 cm⁻¹."]}, "run_times": {"this_calculation": ["Our DFT code, PBE+D3 DFPT Γ-point phonons, permittivity and Born charges with their ground state (5 atoms, 108 k-points): 24 s on 4 vCPUs (AMD EPYC)."]}}